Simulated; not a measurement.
{"formula": "Co2ZnIn5", "space_group": "P4_2/m", "property": "magnetic ground state among collinear orders", "method": {"name": "r²SCAN", "program": "dft", "known_error": "On metals of V to Ni other than oxides and halides in our tests, it told rightly whether a magnet has a net moment or is an antiferromagnet in 82 of 96, made strong magnets' net moments 14% too large on average, and gave moments to 13 of 22 that have no magnetic order. Its competing phases and elements may have used any of our builds. Put on one zero, their energies agreed within 0.13 meV per atom in nine of ten, but about one magnetic run in fifty ended in another state."}, "notes": ["The moments are spins alone, and a site's is that within a sphere whose radius is about 0.4 of its atom's shortest bond.", "The polarisation is averaged over about 0.1 eV.", "Moments that are too large can reverse the polarisation's sign, as they do in iron.", "In our tests r²SCAN made most magnetic metals' net moments too large, a few by over half. A weak moment can be several times too large, and even a large one may not be real."], "caution": "Some of these results are doubtful; see the notes after them.", "structure": {"cell": {"a": 6.693, "c": 7}, "sites": [["Co", "4j", 0.1509, 0.3481, 0], ["Zn", "2a", 0, 0, 0], ["In", "2b", 0.5, 0.5, 0], ["In", "8k", 0.1459, 0.6728, 0.2396]], "relaxed_in": "r²SCAN", "starting_structure": "a calculated one from the Open Quantum Materials Database"}, "values": {"magnetic_order": "ferromagnetic", "kind_of_order_is_decided_in_this_method": true, "net_moment_μB_per_formula_unit": 0.99, "magnetisation_T": 0.074, "site_moments_μB": {"Co": 0.59}, "spin_polarisation_at_fermi_level_percent": 80, "list_of_orders": [{"order": "parallel spins", "energy_meV_per_magnetic_atom": 0}, {"order": "spins opposed in none of the Co–Co pairs at 2.87 Å, 1/4 at 5.02 Å and none at 7.00 Å", "energy_meV_per_magnetic_atom": 9.4}, {"order": "spins opposed in none of the Co–Co pairs at 2.87 Å, half at 5.02 Å and all at 7.00 Å", "energy_meV_per_magnetic_atom": 17.2}, {"order": "spins opposed in none of the Co–Co pairs at 2.87 Å, half at 5.02 Å and none at 7.00 Å (0.3 to 0.6 μB on Co)", "energy_meV_per_magnetic_atom": 19.5}]}, "ground_state": {"method": "r²SCAN", "program": "dft", "energy_above_hull_meV_per_atom": 0}, "notes_on_the_results": {"notes": ["By their coarse meshes of k-points, the list's energies can be several meV off.", "This is the lowest state found from 13 collinear starts. The list's distances and energies, per Co, are from rougher runs with fewer k-points, on the structure relaxed from parallel spins. With the full k-points, and relaxed only where that promised a gain, the best other state of short period (spins opposed in none of the pairs at 2.87 Å, half at 5.02 Å and all at 7.00 Å) lies 15.6 meV per Co higher. An order that turns over less often, as with two layers up and two down, or unevenly, as with one spin in four, lies closer to parallel spins, at +10.3 meV per Co with the full k-points, but isn't counted as the best other state. The list leaves out further states, from +23 up.", "The minority spin has a gap of 0.36 eV, with the Fermi level within 0.05 eV of its upper edge."]}}